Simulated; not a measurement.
{"formula": "Rb4YbI6", "space_group": "R-3c", "property": "refractive index and optical absorption", "method": {"name": "r²SCAN with spin–orbit coupling, by independent particles, with the shift that would give HSE06's gap without the coupling, and without excitons, local fields or phonons", "program": "dft", "known_error": "We have no test on compounds of ytterbium, and in our tests on 54 other crystals with direct gaps over 1.2 eV, it missed the refractive index measured below the gap by 3% on average."}, "notes": ["Each transition is smeared by 0.1 eV, which limits how well an onset is placed.", "HSE06 puts ytterbium's filled 4f levels too high, so a gap that starts from them is too narrow, and far too narrow with the coupling.", "The remaining notes are on the crystal's structure and ground state.", "r²SCAN binds trivalent Yb too weakly, by about 0.6 eV for each Yb atom beyond its usual error, and divalent YbCl₂ by 0.4, in our tests against measurement.", "r²SCAN puts ytterbium's filled 4f states too high, so the real gap may be much wider than r²SCAN's.", "The ground state's band edges weren't searched for again with spin–orbit coupling, so its gap with that may be too wide. The ground state's two gaps alone don't show whether spin–orbit coupling has inverted the bands.", "With spin–orbit coupling a gap in r²SCAN+rVV10 is usually too narrow, unless the bands are inverted, so it needn't be nearer the real one than the gap without."], "caution": "Some of these results are doubtful; see the notes after them.", "values": {"refractive_index_at_long_wavelengths": 1.72, "electronic_permittivity": 2.97, "refractive_index_at_589_nm": 1.76, "refractive_index_at_589_nm_by_polarisation": {"across c": 1.76, "along c": 1.77}, "birefringence_at_long_wavelengths": 0.005, "birefringence_at_589_nm": 0.008, "abbe_number": null, "onset_of_direct_absorption_at_1_per_μm_eV": 3.03, "onset_above_band_gap_eV": 0.45, "onset_of_direct_absorption_at_10_per_μm_eV": 6.85, "direct_absorption_at_589_nm_per_μm": 0, "efficiency_of_an_ideal_solar_cell_0.5_μm_thick_by_direct_absorption_percent": 4.8}, "structure": {"cell": {"a": 13.993, "c": 17.349}, "sites": [["Rb", "6a", 0, 0, 0.25], ["Rb", "18e", 0.3817, 0, 0.25], ["Yb", "6b", 0, 0, 0], ["I", "36f", 0.0335, 0.1963, 0.396]], "relaxed_in": "r²SCAN+rVV10", "starting_structure": "a calculated one from the Materials Project"}, "ground_state": {"method": "r²SCAN+rVV10", "program": "dft", "energy_above_hull_meV_per_atom": 0, "magnetic_order": "none"}, "notes_on_the_results": {"notes": ["The shift to HSE06's gap, of 2.06 eV, is probably set by d or f levels. It would then be false for the other transitions, and this spectrum far from the real one.", "Every transition is moved up by 2.06 eV, which without the coupling would make the least direct gap 3.14 eV, as in HSE06. The coupling narrows r²SCAN's least direct gap by 0.56 eV, to 0.52 eV, which the shift makes 2.58 eV. It narrows r²SCAN's band gap by 0.56 eV, and the same change turns the 3.14 eV in HSE06 into 2.58 eV.", "Direct absorption that is under 1 per μm, but can still matter in a thick piece, begins at the least direct gap of 2.58 eV.", "Some polarisation reaches 1 per μm at 2.97 eV, and at 3.11 eV all of them do, a spread of 0.13 eV. By axis, it is first reached at 3.11 eV across c and 2.97 eV along c.", "Up to 10 eV, the mean ε₂, smoothed by 0.1 eV, has peaks of 0.37 at 3.4 eV, 0.28 at 4.8 eV and 5.4 at 9.6 eV.", "The mean index rises by 0.0372 from 656 to 486 nm, for an Abbe number of 20.5, which doesn't count, since the crystal absorbs at or near those wavelengths.", "Sunlight (AM1.5G) offers 5.2 mA/cm² above the band gap of 2.58 eV, of which a film 500 nm thick on a mirror, with no reflection at its front, absorbs 2.3. With only the radiative loss of a perfect absorber with that gap, a film's efficiency would be 4.8%. That is as uncertain as the absorption near the edge.", "Without the coupling, by the same functional and shift, absorption would reach 1 per μm at 3.58 eV, which is 0.44 eV above its band gap of 3.14 eV; the spread between polarisations would be 0.12 eV; the index at 589 nm would be 1.75; the Abbe number would be 29.6; a film's efficiency would be 1.3%.", "The shift exceeds the unshifted direct gap with the coupling, so the strength of the absorption near the edge is uncertain. r²SCAN misplaces the f levels of Yb, so the transitions from or to them are unreliable."]}, "run_times": {"this_property": ["r²SCAN single point (22 atoms, 3×3×3 k-mesh): 31 s on 4 vCPUs (AMD EPYC).", "r²SCAN single point (22 atoms, 54 k-points): 18 s on 16 vCPUs (AMD EPYC).", "r²SCAN single point with band energies, 2 runs (22 atoms, 3×3×3 k-mesh): 22 s (bands at 16 k-points) and 30 s (bands at 25 k-points) on 16 vCPUs (AMD EPYC).", "HSE06 single point with band energies (22 atoms, 2×2×2 k-mesh, bands at 1 k-point): 3.4 min on 32 vCPUs (AMD EPYC).", "r²SCAN+SOC single point with band energies (22 atoms, 3×3×3 k-mesh, with a search for the band edges over many further k-points): 34 s on 16 vCPUs (AMD EPYC).", "r²SCAN+SOC single point with independent-particle optics (22 atoms, 54 k-points, 432-point k-mesh for the optics, 340 empty bands): 2.3 h on 32 vCPUs (AMD EPYC).", "r²SCAN single point with independent-particle optics (22 atoms, 54 k-points, 432-point k-mesh for the optics, 332 bands): 2.5 min on 16 vCPUs (AMD EPYC).", "r²SCAN single point with independent-particle optics (22 atoms, 3×3×3 k-mesh, 332 bands, k·p interpolation between the k-points): 2.2 min on 4 vCPUs (AMD EPYC).", "Together these used 76 vCPU-hours."]}}